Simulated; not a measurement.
{"formula": "Ca4N2S", "space_group": "Cmcm", "property": "Seebeck coefficient against doping and temperature", "of": {"carriers": "electrons"}, "method": {"name": "Boltzmann equation at a constant relaxation time, on r²SCAN's bands with spin–orbit coupling", "program": "The DFT code and BoltzTraP2 26.3.1", "known_error": "In our only tests with gaps over 1 eV in r²SCAN, on three oxides and TiCoSb, whose gaps reach 2.2 eV, it fell short of all 14 measured coefficients, typically by a third. Our checks add no k-points between the lines that a note describes, so a value can occasionally be off by several times what they show, above all where many bands cross near an edge, as in a supercell."}, "notes": ["Each mass is that of one parabolic band with as many electrons and the same conductivity or Seebeck coefficient.", "The values without an axis are for grains of all orientations side by side.", "While one sign of carrier conducts, the coefficient depends on how the relaxation time changes with energy, and not on its length. The second set of values has scattering in proportion to the density of states, which in doped crystals missed measurements by more, nearly always falling short, and sometimes had the wrong sign.", "Doping only moves the Fermi level in the static crystal's bands, which is crude at 10²¹ per cm³. Phonon drag and polarons are left out, and whether the crystal can be so doped or so heated isn't calculated.", "The remaining notes are on the crystal's structure and ground state.", "The gap in r²SCAN is typically 20 to 30% too narrow, by our tests."], "values": {"net_doping_per_cm3": [1e+18, 1e+19, 1e+20, 1e+21], "seebeck_coefficient_microvolt_per_K": {"300 K": [-399, -209, -71, -38], "600 K": [-501, -307, -140, -68], "900 K": [-576, -380, -202, -94]}, "seebeck_coefficient_with_scattering_by_density_of_states_microvolt_per_K": {"300 K": [-343, -156, -23, -7], "600 K": [-430, -235, -64, -4], "900 K": [-489, -292, -109, -10]}, "seebeck_coefficient_by_axis_microvolt_per_K": {"a": {"300 K": [-401, -212, -75, -37], "600 K": [-506, -312, -146, -64], "900 K": [-580, -385, -206, -86]}, "b": {"300 K": [-398, -209, -71, -50], "600 K": [-503, -309, -146, -85], "900 K": [-586, -391, -216, -110]}, "c": {"300 K": [-396, -207, -67, null], "600 K": [-493, -298, -126, null], "900 K": [-557, -360, -178, null]}}, "conductivity_over_relaxation_time_1e18_per_ohm_m_s": {"300 K": [0.052, 0.51, 3.9, 19], "600 K": [0.042, 0.41, 3.4, 18], "900 K": [0.033, 0.32, 2.9, 18]}, "conductivity_over_relaxation_time_by_axis_1e18_per_ohm_m_s": {"a": {"300 K": [0.054, 0.53, 4.3, 22], "600 K": [0.045, 0.44, 3.7, 21], "900 K": [0.036, 0.35, 3.2, 20]}, "b": {"300 K": [0.056, 0.54, 4.2, 24], "600 K": [0.045, 0.44, 3.6, 24], "900 K": [0.036, 0.36, 3.2, 23]}, "c": {"300 K": [0.047, 0.45, 3.4, null], "600 K": [0.036, 0.35, 2.8, 10], "900 K": [0.027, 0.26, 2.2, 9.8]}}, "undoped_seebeck_coefficient_microvolt_per_K": {"900 K": -385}, "undoped_seebeck_coefficient_with_scattering_by_density_of_states_microvolt_per_K": {"900 K": -725}, "undoped_seebeck_coefficient_by_axis_microvolt_per_K": {"a": {"900 K": -50}, "b": {"900 K": -665}, "c": {"900 K": -728}}, "undoped_conductivity_over_relaxation_time_1e18_per_ohm_m_s": {"900 K": 0.0013}, "undoped_conductivity_over_relaxation_time_by_axis_1e18_per_ohm_m_s": {"a": {"900 K": 0.0019}, "b": {"900 K": 0.0012}, "c": {"900 K": 0.00085}}, "undoped_carriers_of_each_sign_per_cm3": {"900 K": 3e+16}, "fermi_level_above_the_conduction_band_bottom_eV": {"300 K": [-0.06, 0.01, 0.13, 0.38], "600 K": [-0.17, -0.05, 0.1, 0.37], "900 K": [-0.33, -0.15, 0.06, 0.35]}, "conductivity_mass_in_electron_masses": {"300 K": [0.54, 0.56, 0.71, 1.5], "600 K": [0.67, 0.69, 0.83, 1.5], "900 K": [0.86, 0.87, 0.99, 1.6]}, "seebeck_mass_in_electron_masses": {"300 K": [0.48, 0.48, 0.53, 1.3], "600 K": [0.53, 0.54, 0.6, 1.2], "900 K": [0.63, 0.64, 0.7, 1.1]}, "highest_power_factor_over_relaxation_time_1e10_W_per_m_K2_s": {"300 K": 2.7, "600 K": 8.6, "900 K": 15}, "doping_at_that_power_factor_per_cm3": {"300 K": 1e+21, "600 K": 1e+21, "900 K": 8e+20}, "seebeck_coefficient_at_that_power_factor_microvolt_per_K": {"300 K": -38, "600 K": -68, "900 K": -101}, "with_a_coefficient_of_at_least_100_microvolt_per_K": {"highest_power_factor_over_relaxation_time_1e10_W_per_m_K2_s": {"300 K": 2.5, "600 K": 6.8}, "doping_at_that_power_factor_per_cm3": {"300 K": 3e+19, "600 K": 2e+20}, "seebeck_coefficient_at_that_power_factor_microvolt_per_K": {"300 K": -141, "600 K": -101}}, "gap_of_these_bands_eV": 1.37}, "structure": {"cell": {"a": 3.667, "b": 12.106, "c": 11.931}, "sites": [["Ca", "4a", 0, 0, 0], ["Ca", "4c", 0, 0.4439, 0.25], ["Ca", "8f", 0, 0.2642, 0.604], ["N", "8f", 0, 0.3639, 0.069], ["S", "4c", 0, 0.1111, 0.25]], "relaxed_in": "r²SCAN", "starting_structure": "a calculated one from the Alexandria database"}, "ground_state": {"method": "r²SCAN", "program": "dft", "energy_above_hull_meV_per_atom": 17, "magnetic_order": "none"}, "notes_on_the_results": {"notes": ["The bands have a gap of 1.37 eV, against a gap of 1.37 eV without spin–orbit coupling.", "Within 0.3 eV of their bottom, the conduction bands have minima at Γ (one valley).", "The sums count the calculated bands' states within 1.2 eV of the band edges, with BoltzTraP2's limit on the Fermi function's argument (fd._FD_XMAX) set to 60. For the second set, our script finds the mean squared velocity at each energy in bins of 0.005 meV, on up to eight randomly shifted k-meshes.", "BoltzTraP2 interpolated the bands from 216 k-points that symmetry leaves distinct, and misses further points near the edges by about 1 meV. The crystal's lattice planes lie up to 11.9 Å apart, so each k-point near a band edge was put on a line of 12 across the zone, at right angles to those planes. As a check, the sums were repeated with lines of half as many, and with a Fourier series that is smoother from one line to the next, each time with other random shifts. That changes the given tables of Seebeck coefficients and conductivities by 4% or less, with a coefficient's size taken as at least 86 μV/K and at most 500. Any that it changes by over 5%, or doesn't give, is null, as is an axis's coefficient wherever its conductivity is. So is any mass or power factor that rests on one, or itself changes by over 10%, or whose best doping isn't settled.", "The undoped values hang on the gap, and the coefficient above all on the assumption that electrons and holes have the same relaxation time. At 900 K they hold only for a perfect crystal, since a real one's defects can outnumber so few carriers. At 300 and 600 K so few carriers cross the gap that they aren't given.", "The highest power factor is sought among the dopings of 10¹⁷ to 10²¹ per cm³ that give the coefficient the carriers' own sign, and leave the Fermi level within 0.5 eV of the gap. At 300 and 600 K it is still rising at one of those limits. At 300 and 600 K its coefficient is under 100 μV/K in size, so the carriers' own conduction of heat would leave a poor thermoelectric."]}, "run_times": {"this_property": ["r²SCAN+SOC single point with band energies, 3 runs (14 atoms, 48 k-points): from 12 s (bands at 4 k-points) to 45 s (bands at 74 k-points) on 16 vCPUs (Intel Xeon), summing to 84 s.", "r²SCAN+SOC single point with band energies (14 atoms, 48 k-points, bands at 140 k-points): 35 s on 16 vCPUs (Intel Xeon).", "BoltzTraP2, band interpolation and Boltzmann transport, 3 runs (14 atoms, 13 bands): from 13 s (126 irreducible k-points) to 17 s (216 irreducible k-points) on 4 vCPUs (AMD EPYC), summing to 46 s.", "BoltzTraP2, band interpolation and search for valleys (14 atoms, 13 bands, 82 irreducible k-points): 3 s on 4 vCPUs (AMD EPYC).", "Together these used 35 vCPU-minutes."]}}